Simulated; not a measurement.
{"formula": "NiI2", "space_group": "R-3m", "property": "Bader charges", "method": {"name": "r²SCAN+U+rVV10 (U = 2.4 eV on Ni), with Bader's analysis of the density", "program": "our DFT code", "known_error": "In our tests on over 100 crystals, our DFT code's and VASP's mean charges of an element differed by 0.01 e in the median, and by about 0.3 e at most, in perchlorates, where our DFT code's match a calculation with all the electrons."}, "notes": ["A Bader charge is not an oxidation state: in a salt it's usually smaller, and in an alloy it also counts how the atoms share the space.", "Our own script averages the atoms' charges, and gives any maximum of the density on a bond between two like atoms of a non-metal or metalloid to those atoms.", "The values leave out spin–orbit coupling.", "The remaining notes are on the crystal's structure and ground state.", "In our tests on five chlorides and bromides, the gap in r²SCAN with a U was up to 1.5 eV too narrow.", "With spin–orbit coupling a gap in r²SCAN+U+rVV10 is usually too narrow, so it needn't be nearer the real one than the gap without.", "r²SCAN+U+rVV10 can choose the wrong magnetic order, or give one to a crystal that really has none."], "values": {"mean_charges_e": {"Ni": 0.77, "I": -0.39}, "mean_basin_volumes_Å3": {"Ni": 12.4, "I": 38.6}}, "structure": {"cell": {"a": 3.948, "c": 19.913}, "sites": [["Ni", "3a", 0, 0, 0], ["I", "6c", 0, 0, 0.2555]], "relaxed_in": "r²SCAN+U+rVV10 (U = 2.4 eV on Ni)", "starting_structure": "a calculated one from the Materials Project"}, "ground_state": {"method": "r²SCAN+U+rVV10", "program": "our DFT code", "energy_above_hull_meV_per_atom": 0, "magnetic_order": "antiferromagnetic"}, "run_times": {"this_property": ["Our DFT code, r²SCAN+U+rVV10 single point with Bader charges (6 atoms, 256 k-points, spin-polarised): 38 s on 4 vCPUs (AMD EPYC)."]}}